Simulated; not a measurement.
{"formula": "HgGa2S4", "space_group": "I-4", "property": "an insulator's quasiparticle gap, as photoemission measures it", "method": {"name": "G₀W₀, starting from the crystal as relaxed in r²SCAN", "program": "dft", "settings": {"start": "HSE06"}, "as_run": ["G₀W₀ from HSE06, by the DFT code, on the structure that r²SCAN relaxed in the DFT code, with the screening's full dependence on frequency and without spin–orbit coupling or phonons."], "by_quantity": ["band gap, least direct gap: G₀W₀ from HSE06"], "in_general": "One step of many-body perturbation theory corrects a starting functional's band edges for screened exchange and correlation. Excitons, phonons and spin–orbit coupling, which usually lower absorption edges, are left out. Started from r²SCAN it averaged 0.1 eV above 24 simple solids' measured gaps, and started from HSE06 0.3, scattering by 0.2. From r²SCAN, shallow filled d levels left gaps too narrow, by 1.4 eV in CuCl and 0.5 in ZnO, probably partly because our basis is incomplete. The DFT code calculates the quasiparticle levels. Our own scripts extrapolate them in plane waves and k-points, interpolate the corrections onto the crystal's denser bands, and for heavy atoms may estimate spin–orbit coupling from its effect in r²SCAN."}, "notes": ["G₀W₀ from HSE06, by the DFT code, on the structure that r²SCAN relaxed in the DFT code, with the screening's full dependence on frequency and without spin–orbit coupling or phonons."], "structure": {"cell": {"a": 5.588, "c": 10.26}, "sites": [["Hg", "2a", 0, 0, 0], ["Ga", "2b", 0, 0, 0.5], ["Ga", "2c", 0, 0.5, 0.25], ["S", "8g", 0.2306, 0.2269, 0.6365]], "relaxed_in": "r²SCAN", "starting_structure": "a measured one from the Crystallography Open Database"}, "values": {"band_gap_by_G₀W₀_from_HSE06_in_eV": 3.21, "least_direct_gap_by_G₀W₀_from_HSE06_in_eV": 3.21, "excess_of_the_least_direct_gap_over_the_band_gap_by_G₀W₀_from_HSE06_in_eV": 0}, "notes_on_the_results": {"notes": ["Band gap by G₀W₀: 3.21 eV, direct, at Γ. Other k-points, in another valley or along a flat band, lie so near an edge in energy that whether the gap is direct is too close to tell. Taken at face value, the valence band is 0.04 eV lower at a point near k = (0.17, 0, 0.33) than at Γ. Here k is in the reciprocal axes of the conventional cell.", "In HSE06, G₀W₀'s two edge states lie 2.66 eV apart. With bare exact exchange in place of HSE06's exchange and correlation they would lie 8.6 eV apart, so screening takes back 5.4 eV. The quasiparticles' weights Z are 0.78 at the top and 0.81 at the bottom.", "Convergence: 32 k-points, with the screening and the empty bands cut off at 100 eV, give an unconverged 3.12 eV. Extrapolating the mesh, from 16 and 32 points, changes that by +0.04 eV. Extrapolating the basis, by runs with harder PAW files and cutoffs of up to 260 eV on a coarser mesh, from r²SCAN, and by a remainder that is fitted to higher cutoffs in small cells, changes it by +0.06 eV. The numerical error is about ±0.06 eV, mostly from the basis.", "Spin–orbit coupling changes r²SCAN's gap by under 0.02 eV."], "on_the_method": {"caveats": ["The numerical error is about ±0.06 eV, mostly from the basis."], "uncertainty_of_the_calculation": {"band gap": "0.06 eV"}}}, "run_times": {"this_calculation": ["G₀W₀@HSE06 quasiparticle energies with their ground state, 2 runs (7 atoms, 399 bands, 100 eV screening cutoff): 41 s (16 k-points) and 53 s (32 k-points) on 4 vCPUs (AMD EPYC).", "G₀W₀@r²SCAN quasiparticle energies with their ground state, 4 runs (7 atoms, 4 k-points): from 8 s (399 bands, 100 eV screening cutoff) to 39 s (1,568 bands, 260 eV screening cutoff) on 4 vCPUs (AMD EPYC), summing to 81 s.", "r²SCAN single point with band energies (7 atoms, 4×4×4 k-mesh, bands at 4 k-points): 4 s on 4 vCPUs (AMD EPYC).", "r²SCAN+SOC single point with band energies (7 atoms, 4×4×4 k-mesh, with a search for the band edges over many further k-points): 8 s on 16 vCPUs (AMD EPYC).", "Together these used 14 vCPU-minutes."]}}